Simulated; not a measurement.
{"formula": "Tl2ZrSe3", "space_group": "P2_1/m", "property": "electric field gradients and quadrupole couplings", "method": {"name": "r²SCAN+rVV10", "program": "dft", "known_error": "In our tests on 74 crystals, 83 quadrupole couplings of various elements lay typically 10% from the measured ones, and within 25% four times in five, though small ones can be far off."}, "notes": ["The gradients are for atoms at rest. Vzz is the tensor's principal value of largest size. A coupling is the size of eQVzz/h, for the isotope's tabulated quadrupole moment Q (Stone, IAEA, INDC(NDS)-0833, 2021). A site's number counts its element's sites in the structure's order.", "Spin–orbit coupling is left out, which can move the gradients at and beside Tl. In our tests it moved some heavy elements' by next to nothing, and Bi's in Bi₂Se₃ by over half.", "We haven't compared a gradient at Tl1 and Tl2 with measurement, so the known error doesn't cover it.", "The remaining notes are on the crystal's structure and ground state.", "Without spin–orbit coupling, a narrow gap in r²SCAN+rVV10 of a compound of Sb, Te, Hg or Tl can be too wide as well as too narrow."], "caution": "Some of these results are doubtful; see the notes after them.", "values": {"sites": {"Tl1": {"Vzz_1e21_V_per_m2": -10.2, "asymmetry": 0.18}, "Tl2": {"Vzz_1e21_V_per_m2": -6.99, "asymmetry": 0.74}, "Zr": {"Vzz_1e21_V_per_m2": -1.53, "asymmetry": 0.25, "Vzz_axis": "at 28° to its shortest bond (to Se)", "isotope": "91Zr", "quadrupole_coupling_size_MHz": 6.5, "highest_NQR_line_MHz": 1.93}, "Se1": {"Vzz_1e21_V_per_m2": 8.28, "asymmetry": 0.78}, "Se2": {"Vzz_1e21_V_per_m2": 3.48, "asymmetry": 0.16}, "Se3": {"Vzz_1e21_V_per_m2": -2.19, "asymmetry": 0.9}}}, "structure": {"cell": {"a": 8.101, "b": 3.915, "c": 10.643, "beta": 96.83}, "sites": [["Tl", "2e", 0.0659, 0.25, 0.1581], ["Tl", "2e", 0.7487, 0.25, 0.5036], ["Zr", "2e", 0.4085, 0.25, 0.8335], ["Se", "2e", 0.1279, 0.25, 0.6887], ["Se", "2e", 0.4504, 0.25, 0.2912], ["Se", "2e", 0.6946, 0.25, 0.0134]], "relaxed_in": "r²SCAN+rVV10", "starting_structure": "a calculated one from the Materials Cloud three-dimensional crystals database, as copied in the data set Massive Atomic Diversity"}, "ground_state": {"method": "r²SCAN+rVV10", "program": "dft", "energy_above_hull_meV_per_atom": 0, "magnetic_order": "none"}, "notes_on_the_results": {"notes": ["Where the asymmetry is near 1, Vzz's sign and axis say little."]}, "run_times": {"this_property": ["r²SCAN+rVV10 single point with electric field gradients (12 atoms, 120 k-points): 10 s on 16 vCPUs (AMD EPYC)."]}}